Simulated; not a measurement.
{"fragment": "CH2NC", "formula": "C2H2N", "face": "NiSi(010)", "about": "Part of a network of reactions for the thermal atomic layer deposition of NiSi on itself. The slab was cut from the crystal at rev-vdW-DF2's lattice (a = 5.156, b = 3.364, c = 5.600 Å), and is 6.7 Å thick, with its lowest 40% of atoms held and Ni and Si outermost. In rev-vdW-DF2 its surface energy is 16% above that of the lowest face that was tried, (111), at chemical potentials midway between those of the film's equilibria with its two neighbouring solids. In rev-vdW-DF2's tests of this slab with Cl, CO and an adatom, a finer k-mesh than the energies' moved an energy of adsorption by up to 0.01 eV (0.9%), a wider cell (where the site was the same) by 0.05 eV (3.9%), and more held layers by 0.03 eV (2.3%), where the percentages are of those energies' mean size. Large adsorbates in the wide cell also shift the top atoms sideways, by up to 0.5 Å, which those tests don't cover. ", "method": "Plane-wave PAW DFT. rev-vdW-DF2 made the structures and vibrations, from starts that learned potentials proposed, and r²SCAN+rVV10, optB88-vdW and RPBE are single points on those structures. optB88-vdW is close kin to rev-vdW-DF2, so their agreement shows little, and RPBE has no dispersion, so it binds large fragments too weakly. A star marks what is adsorbed. Each fragment is alone in its cell on a clean face, where a film that grows is crowded and rough. Energies are electronic, with no zero-point energy unless they say so. The slab is Ni40Si40, with its lowest 32 atoms held, in a cell of 1.16 nm² by 22.5 Å, with a dipole correction. Its k-mesh is 2×2 shifted for structures and 3×3 shifted for energies, which are extrapolated from a Gaussian smearing of 0.2 eV. Each energy had a search for lower electronic states. rev-vdW-DF2's also tested for a magnet, and the other methods have spin only where it found one. Free molecules and solids were relaxed in rev-vdW-DF2 too, in cells and meshes of their own, and each method has one cutoff for them and the slab. Atoms count as bonded within 1.22 times the sum of their covalent radii plus 0.1 Å, and hollows of different stacking aren't told apart. Wavenumbers are with the slab held still, so by the reduced mass the stretch of a bond to one of its atoms is too low, by up to about half where that atom is much the lighter.", "search": "The learned potential PET-MAD relaxed 112 starts, which were made by docking it at random sites. It then tried 64 changes to the lowest. Another learned potential relaxed 144 more starts. DFT relaxed 4 of the proposed structures.", "known_errors": ["Against 9 binding energies of H, O and small molecules on Ru, Rh and Ir, derived from measurements, the mean absolute error was 0.33 eV (29% of the mean size) in rev-vdW-DF2, 0.49 (43%) in r²SCAN+rVV10, 0.33 (29%) in optB88-vdW and 0.29 (25%) in RPBE. In rev-vdW-DF2, all of them were too strong. RPBE's error is mostly that of NH₃ and two alkanes, which it binds too weakly or not at all. In rev-vdW-DF2, 7 differences between them of over 0.2 eV (0.61 on average) were 25% off, and 100% had the right sign. So rev-vdW-DF2 missed our pass mark (0.2 eV and 25%, with differences under 50% off and 85% right in sign). Trends between faces are barely tested. No measured case had a halogen, a precursor or a large ligand, or was on Mo or a compound.", "A random 75 early fragments were searched again, about three times as hard and from another seed. In rev-vdW-DF2 that found a state over 0.1 eV lower (3% of a mean formation energy) in 6 of them, by at most 0.8 eV. The larger ones among them had had about 50 to 65 starts on PET-MAD, where later ones have 112."], "first_starts_that_became_something_else_on_PET-MAD": {"cyclo[CCH2N]*": 2}, "formation_energy_eV": {"reaction": "2 CH4(g) + NH3(g) → CH2NC* + 4.5 H2(g)", "rev-vdW-DF2": 2.7, "r²SCAN+rVV10": 2.92, "optB88-vdW": 2.66, "RPBE": 3.69, "range": "1.03 eV, 34% of their mean size (0.26 eV without RPBE)", "signs": "agree"}, "in_rev-vdW-DF2": {"bonded": "C to 2 Si; N to 1 Ni; C to 1 Si", "bonds_to_the_slab_Å": {"C1–Si(s)": [1.91, 1.94], "N2–Ni(s)": [2.01], "C3–Si(s)": [1.99]}, "own_bonds_Å": {"C1–N2": 1.33, "N2–C3": 1.46, "C3–H4": 1.1, "C3–H5": 1.1}, "bader_charge_e": -1.95, "bader_charges_e": {"C1": -0.72, "N2": -1.05, "C3": -0.24, "H4": 0.03, "H5": 0.04}, "work_function_eV": {"clean": 5.01, "with_it": 4.84}, "d_band_centre_of_the_bonded_atoms_when_clean_eV": -1.77, "largest_move_of_a_slab_atom_Å": 0.25, "poses_and_their_eV_above_it_on_the_structures_mesh": [["C to 2 Si; N to 1 Ni; C to 1 Si", 0.0], ["C to 1 Ni and 1 Si; N to 1 Si; C to 1 Si", 0.05], ["C to 2 Ni and 1 Si; N to 1 Si; C to 1 Si", 0.15], ["C to 1 Ni and 1 Si; N to 1 Ni; C to 1 Si", 0.29]], "structure_Å": "C1 0.00 0.00 0.85; N2 0.92 0.76 1.45; C3 0.59 2.14 1.76; H4 -0.44 2.22 2.17; H5 1.31 2.53 2.49; Si(s) 0.59 -1.71 0.15; Si(s) -1.49 0.79 -0.04; Ni(s) 2.24 0.11 0.08; Si(s) 0.80 3.25 0.12"}, "run_times": ["a search for a fragment's poses with the learned potential PET-MAD (85 atoms): 440 s on 16 vCPUs (AMD EPYC).", "relaxations with a learned potential, and not DFT (85 atoms): 7 s on one shared H100.", "rev-vdW-DF2 relaxation of a slab, 5 runs (80 to 85 atoms): 40 to 135 s each on 16 vCPUs (AMD EPYC, Intel Xeon).", "rev-vdW-DF2 single point on a slab, with a search for lower electronic states, 4 runs (80 to 85 atoms): 25 to 580 s each on 16 vCPUs (AMD EPYC, Intel Xeon).", "r²SCAN+rVV10 single point on a slab, with a search for lower electronic states, 2 runs (80 to 85 atoms): 180 to 243 s each on 16 vCPUs (AMD EPYC, Intel Xeon).", "optB88-vdW single point on a slab, with a search for lower electronic states, 2 runs (80 to 85 atoms): 48 to 60 s each on 16 vCPUs (AMD EPYC, Intel Xeon).", "RPBE single point on a slab, with a search for lower electronic states, 2 runs (80 to 85 atoms): 28 to 83 s each on 16 vCPUs (AMD EPYC, Intel Xeon).", "rev-vdW-DF2 force constants of an adsorbate by finite differences in the DFT code (85 atoms): 467 s on 16 vCPUs (AMD EPYC)."]}